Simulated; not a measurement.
{"formula": "VCrAlC", "space_group": "P-6m2", "property": "plasma frequency and Fermi velocity", "method": {"name": "r²SCAN", "program": "The DFT code and BoltzTraP2 26.3.1", "known_error": "In our tests on 28 metals, its plasma frequencies missed the measured ones by 13% in the median and were mostly too high, most of all in the magnets Fe and FeSn, at 1.7 and 2.6 times the measured."}, "notes": ["BoltzTraP2 interpolated the bands from 680 irreducible k-points. The sums over the Fermi surface are at 300 K, without spin–orbit coupling, averaged over magnetic domains. The plasma frequency is Drude's, unscreened. All electrons are taken to have one mean free path λ, which isn't calculated. Correlations that make electrons heavier are left out.", "These are the figures of the magnetic order that is given, and can change much with that order.", "The remaining notes are on the crystal's structure and ground state.", "r²SCAN puts the magnetic metals Cr, Fe and Co too low in energy beside many of their compounds, so one that has been made can seem unstable, most of all where that element is among its competing phases.", "r²SCAN can give a metal moments that are too large, or that the real one lacks, and can choose the wrong order."], "caution": "The crystal's structure or ground state is in some doubt; see the notes after the results.", "structure": {"cell": {"a": 2.877, "c": 12.938}, "sites": [["V", "2g", 0, 0, 0.3335], ["Cr", "2h", "1/3", "2/3", 0.1628], ["Al", "1a", 0, 0, 0], ["Al", "1d", "1/3", "2/3", 0.5], ["C", "2i", "2/3", "1/3", 0.2467]], "relaxed_in": "r²SCAN", "starting_structure": "a calculated one from the Open Quantum Materials Database"}, "values": {"plasma_frequency_eV": 2.23, "rms_fermi_velocity_1e5_m_per_s": 2.33, "resistivity_times_mean_free_path_1e-16_ohm_m2": 25.3, "lowest_plasma_frequency_eV": 0.93, "highest_plasma_frequency_eV": 2.65, "resistivity_times_mean_free_path_along_best_axis_1e-16_ohm_m2": 18.3, "resistivity_times_mean_free_path_along_worst_axis_1e-16_ohm_m2": 105}, "ground_state": {"method": "r²SCAN", "program": "dft", "energy_above_hull_meV_per_atom": 61, "magnetic_order": "antiferromagnetic"}, "notes_on_the_results": {"notes": ["The plasma frequency is 2.65 eV in the ab plane and 0.93 along c, with a root mean square of 2.23. On their own k-mesh, these sums have 0.41 states per eV and atom at the Fermi level.", "The resistivity times λ is 18.3 × 10⁻¹⁶ Ω m² in the ab plane and 105 along c, with a harmonic mean of 25.3.", "The remaining notes are on the crystal's structure and ground state.", "A non-collinear magnetic order, of which none was calculated, is likely to be lower.", "In its magnetic order, a distortion strains the crystal by up to 0.3% and shifts atoms by up to 0.01 Å, which is averaged out in the structure that is given."]}, "run_times": {"this_property": ["r²SCAN single point with band energies, 8 runs (32 atoms, 400 k-points, spin-polarised): from 2.0 min (bands at 46 k-points) to 14 min (bands at 320 k-points) on 16 vCPUs, summing to 47 min.", "BoltzTraP2, band interpolation and Boltzmann transport, 4 runs (32 atoms, 24 bands): from 4 s (46 irreducible k-points) to 11 s (680 irreducible k-points) on 4 vCPUs (AMD EPYC), summing to 26 s.", "Together these used 13 vCPU-hours."]}}